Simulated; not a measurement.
{"formula": "CsSn2MoF8", "space_group": "P-1", "property": "effective masses", "method": {"name": "r²SCAN+U without spin–orbit coupling or phonons, as the bare bands' conductivity masses, averaged over each edge's carriers at 300 K", "program": "The DFT code and BoltzTraP2 26.3.1"}, "notes": ["A carrier's mass is the harmonic mean over directions.", "The distance to the next band is the least at one k-point, among the states within 0.1 eV of the edge.", "A density-of-states mass is that of one band with both spins which would hold as many carriers.", "Spin–orbit coupling on its heavy atoms can change the masses markedly.", "The moments are held in their order, which a real crystal may have lost at 300 K. Another order, even of nearly the same energy, can halve or double a heavy mass.", "These masses can depend strongly on the U, and with the same U two codes differed by a quarter in one of our tests. Real carriers in such a crystal may hop as small polarons, which are left out.", "Coordinates of k are in the reciprocal axes of the conventional cell.", "The remaining notes are on the crystal's structure and ground state.", "The gap in r²SCAN+U may be too narrow, but a U on Mo or W can also open a gap in a crystal that is really a metal.", "r²SCAN+U can choose the wrong magnetic order, or give one to a crystal that really has none."], "caution": "Some of these results are doubtful; see the notes after them.", "values": {"electron_mass_mₑ": 0.86, "electron_masses_by_direction_mₑ": {"at 5° from the normal to the ab plane": 0.43, "at 3° from [110]": 1.6, "at 6° from [1−10]": 2.0}, "electron_density_of_states_mass_mₑ": 0.72, "effective_density_of_conduction_states_at_300_K_per_cm3": 1.5e+19, "conduction_bottom_at": "Γ", "distance_to_the_next_conduction_band_of_its_spin_eV": 1.42, "distance_to_the_conduction_bottom_of_the_other_spin_eV": 0.05, "hole_mass_mₑ": 3.0, "hole_masses_by_direction_mₑ": {"at 22° from the normal to the ac plane": 1.8, "at 7° from c": 3.0, "at 19° from [110]": 9.4}, "hole_density_of_states_mass_mₑ": 2.4, "effective_density_of_valence_states_at_300_K_per_cm3": 9.5e+19, "valence_top_at": "zone-boundary point k = (0, 0.5, 0)", "distance_to_the_next_valence_band_of_its_spin_eV": 0.15, "distance_to_the_valence_top_of_the_other_spin_eV": 0.15}, "structure": {"cell": {"a": 5.566, "b": 5.122, "c": 8.129, "alpha": 86.51, "beta": 93.31, "gamma": 84.08}, "sites": [["Cs", "1a", 0, 0, 0], ["Sn", "2i", 0.4521, 0.4902, 0.2946], ["Mo", "1b", 0, 0, 0.5], ["F", "2i", 0.079, 0.6871, 0.356], ["F", "2i", 0.2526, 0.8563, 0.6909], ["F", "2i", 0.2711, 0.1645, 0.3765], ["F", "2i", 0.2952, 0.4245, 0.0749]], "relaxed_in": "r²SCAN+U (U = 2.7 eV on Mo)", "starting_structure": "a calculated one from the Alexandria database"}, "ground_state": {"method": "r²SCAN+U", "program": "dft", "energy_above_hull_meV_per_atom": 31, "magnetic_order": "ferromagnetic", "kind_of_order_is_decided_in_this_method": false}, "notes_on_the_results": {"notes": ["The remaining notes are on the crystal's structure and ground state.", "The crystal's relaxation moved far from the starting structure.", "Started from a learned potential's guess instead, DFT relaxes the crystal into another form, with space group P-1 and 19.02 Å³ per atom, which is 16 meV per atom lower, and which the energy above the hull doesn't count.", "The magnetic order is undecided, since the lowest states are too close to rank with confidence.", "The gap depends on the order: in r²SCAN+U and on the same k-points, another state, with opposed spins and no net moment, has a gap that is 0.06 eV wider."], "on_the_method": {"known_error": "We have no test on magnets or on bands as narrow as its holes', whose masses depend strongly on the functional and the U, and whose real carriers often hop as small polarons."}}, "run_times": {"this_property": ["r²SCAN+U single point with band energies, 5 runs (12 atoms, 196 k-points, spin-polarised): from 12 s (bands at 122 k-points) to 53 s (bands at 320 k-points) on 16 vCPUs, summing to 3.4 min.", "BoltzTraP2, band interpolation and Boltzmann transport (12 atoms, 7 bands, 649 irreducible k-points): 14 s on 4 vCPUs (AMD EPYC).", "Together these used 55 vCPU-minutes."]}}